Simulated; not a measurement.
{"formula": "Cs2TiBr2F4", "space_group": "I4/mmm", "property": "Bader charges", "method": {"name": "r²SCAN+rVV10, with Bader's analysis of the density", "program": "our DFT code", "known_error": "In our tests on over 100 crystals, our DFT code's and VASP's mean charges of an element differed by 0.01 e in the median, and by about 0.3 e at most, in perchlorates, where our DFT code's match a calculation with all the electrons."}, "notes": ["A Bader charge is not an oxidation state: in a salt it's usually smaller, and in an alloy it also counts how the atoms share the space.", "Our own script averages the atoms' charges, and gives any maximum of the density on a bond between two like atoms of a non-metal or metalloid to those atoms.", "The remaining notes are on the crystal's structure and ground state.", "The gap of a halide in r²SCAN+rVV10 is typically 25 to 35% too narrow, by our tests."], "structure": {"cell": {"a": 7.096, "c": 8.634}, "sites": [["Cs", "4d", 0, 0.5, 0.25], ["Ti", "2a", 0, 0, 0], ["Br", "4e", 0, 0, 0.2954], ["F", "8h", 0.185, 0.185, 0]], "relaxed_in": "r²SCAN+rVV10", "starting_structure": "a calculated one from the Alexandria database"}, "values": {"mean_charges_e": {"Cs": 0.9, "Ti": 2.36, "Br": -0.63, "F": -0.73}, "mean_basin_volumes_Å3": {"Cs": 36.3, "Ti": 7.2, "Br": 36.0, "F": 16.4}}, "ground_state": {"method": "r²SCAN+rVV10", "program": "our DFT code", "energy_above_hull_meV_per_atom": 34, "magnetic_order": "none"}, "run_times": {"this_property": ["Our DFT code, r²SCAN+rVV10 single point with Bader charges (9 atoms, 192 k-points): 22 s on 4 vCPUs (Intel Xeon)."]}}